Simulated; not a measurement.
{"material": "amorphous La₀.₇Ta₀.₃O₁.₈ on InP", "family": "amorphous insulators on silicon, germanium and other cubic channels", "design": {"channel": "InP", "host": "La", "guest": "Ta", "share": 0.3, "nitrogen": 0}, "what": "one periodic stack of amorphous La₀.₇Ta₀.₃O₁.₈ and InP(001), with two interfaces", "formula": "In48La32Ta14O95P40", "method": "A stack is periodic, with two abrupt interfaces on InP(001), and has no native oxide, interlayer, hydrogen or fixed charge. Both of the channel's faces end in In. The insulator has just enough extra anions to take the electrons of the faces' cut bonds. The insulator was melted and quenched between the faces by the learned potential PET-MAD, with every mass set to 25 u, under restraints that keep the channel whole, its back bonds free of anions, the anions apart and the film unpolarised. Then r²SCAN relaxed it for up to about eight steps at one k-point, with the channel's inner planes held, and lined up the two sides by the potentials at their atoms. The insulator's edges are medians over 6 cells of the glass alone, which PET-MAD quenched and r²SCAN relaxed. They are from PBE0 with 1/ε∞ of exact exchange, in one snapshot of PET-MAD's zero-point and 300 K vibrations. The channel's edges are HSE06's at r²SCAN's lattice, with the valence edge raised as spin–orbit coupling raises r²SCAN's. The code is our DFT code, but for the channel's lattice and spin–orbit shift and the glass's ε∞, which are VASP's.", "check_against_measurements": {"summary": "This method failed its check, against internal photoemission from one group on 12 channels and photoemission from seven groups on silicon. Between channels, a change in the insulator's conduction edge over the channel's valence edge was 0.68 eV off (root mean square), where 0.5 was allowed and predicting no change gives 0.70. A change of insulator was 0.69 eV off for electrons, against 0.64, and 0.87 for holes, against 0.92. Without silica, both were about twice as far off as predicting no change. Against internal photoemission, the conduction edges of insulators other than silica lay 0.5 eV too low on silicon, on average, and 0.5 eV too high on germanium. Barriers for holes were 0.7 eV too high on average, and Al₂O₃'s and HfO₂'s on silicon 0.9 to 2.3 eV too high. Nine of the alloy channels weren't compared, SiGe among them. The channel's gap, which the barrier for electrons subtracts, is unchecked, as are the density, the permittivity and the bonds.", "properties": {}}, "caveats": ["The potential feels no long-range field, and it sets where the ions near the interface end up, and so the interface's dipole. Melting eight pairs again in r²SCAN moved their mean barriers by up to 0.7 eV, and the standard errors leave that out.", "A stack has a gap if r²SCAN gives it over 0.3 eV at its one k-point. The others are averaged in, and the mean is unsound if they are the majority.", "By our own rule, a cell is partly crystallised if its cations' strongest Bragg peak is over half a perfect crystal's. Glassy ones have 0.15 to 0.4 of it, and some lie between.", "The hybrid's gaps of these glasses can miss those of real films by about 2 eV either way. Silica's is 9.9 eV against a measured 8.9 (Afanas'ev and Stesmans, 2000)."], "this_stack": {"electron_barrier_ev": 2.466, "hole_barrier_ev": 1.875, "r2scan_gap_at_one_k_point_ev": 1.833}, "mean_of_all_stacks": {"electron_barrier_ev": 2.581, "hole_barrier_ev": 1.76, "percent_with_a_gap": 100.0}, "partly_crystallised": false, "strongest_bragg_peak_of_the_cations": 0.245, "mean_atom_of_the_channel_faces": {"bonds_to_insulator_anions": 2.312, "bonds_to_insulator_cations": 0.125, "bonds_along_the_face": 0.0, "share_with_under_four_bonds": 0.062}, "largest_force_left_ev_angstrom": 0.033, "quench_ps": 14.4, "structure_from_learned_potential": {"lattice_angstrom": [[11.81, 0.0, 0.0], [0.0, 11.81, 0.0], [0.0, 0.0, 32.689]], "sites_fractional": [["In", 0.0211, 0.0244, 0.4395], ["In", 0.267, 0.317, 0.4601], ["In", 0.0317, 0.5246, 0.4541], ["In", 0.2494, 0.7634, 0.4517], ["In", 0.5278, 0.0253, 0.4488], ["In", 0.7345, 0.2655, 0.4495], ["In", 0.5108, 0.5552, 0.4717], ["In", 0.7601, 0.7436, 0.4551], ["P", 0.1321, 0.3869, 0.4061], ["P", 0.3736, 0.14, 0.4116], ["P", 0.1324, 0.8794, 0.4014], ["P", 0.3869, 0.6396, 0.4114], ["P", 0.6134, 0.3974, 0.4096], ["P", 0.8753, 0.1426, 0.4065], ["P", 0.6396, 0.8768, 0.4095], ["P", 0.8868, 0.6273, 0.4084], ["In", 0.0075, 0.2585, 0.3601], ["In", 0.2639, 0.0129, 0.3609], ["In", 0.0012, 0.7508, 0.3599], ["In", 0.2628, 0.5121, 0.362], ["In", 0.5044, 0.258, 0.3633], ["In", 0.7556, 0.0041, 0.3613], ["In", 0.5074, 0.7564, 0.3623], ["In", 0.7511, 0.5017, 0.3631], ["P", 0.125, 0.125, 0.3161], ["P", 0.375, 0.375, 0.3161], ["P", 0.125, 0.625, 0.3161], ["P", 0.375, 0.875, 0.3161], ["P", 0.625, 0.125, 0.3161], ["P", 0.875, 0.375, 0.3161], ["P", 0.625, 0.625, 0.3161], ["P", 0.875, 0.875, 0.3161], ["In", 0.0, 0.0, 0.271], ["In", 0.25, 0.25, 0.271], ["In", 0.0, 0.5, 0.271], ["In", 0.25, 0.75, 0.271], ["In", 0.5, 0.0, 0.271], ["In", 0.75, 0.25, 0.271], ["In", 0.5, 0.5, 0.271], ["In", 0.75, 0.75, 0.271], ["P", 0.125, 0.375, 0.2258], ["P", 0.375, 0.125, 0.2258], ["P", 0.125, 0.875, 0.2258], ["P", 0.375, 0.625, 0.2258], ["P", 0.625, 0.375, 0.2258], ["P", 0.875, 0.125, 0.2258], ["P", 0.625, 0.875, 0.2258], ["P", 0.875, 0.625, 0.2258], ["In", 0.0, 0.25, 0.1806], ["In", 0.25, 0.0, 0.1806], ["In", 0.0, 0.75, 0.1806], ["In", 0.25, 0.5, 0.1806], ["In", 0.5, 0.25, 0.1806], ["In", 0.75, 0.0, 0.1806], ["In", 0.5, 0.75, 0.1806], ["In", 0.75, 0.5, 0.1806], ["P", 0.125, 0.125, 0.1355], ["P", 0.375, 0.375, 0.1355], ["P", 0.125, 0.625, 0.1355], ["P", 0.375, 0.875, 0.1355], ["P", 0.625, 0.125, 0.1355], ["P", 0.875, 0.375, 0.1355], ["P", 0.625, 0.625, 0.1355], ["P", 0.875, 0.875, 0.1355], ["In", 0.0015, 0.001, 0.0905], ["In", 0.2614, 0.2374, 0.0896], ["In", 0.0077, 0.4954, 0.0907], ["In", 0.2483, 0.7499, 0.0914], ["In", 0.5028, 0.9991, 0.089], ["In", 0.7549, 0.2451, 0.0891], ["In", 0.5126, 0.4916, 0.0915], ["In", 0.7465, 0.7482, 0.091], ["P", 0.1385, 0.3694, 0.045], ["P", 0.3724, 0.1056, 0.0399], ["P", 0.1269, 0.8749, 0.044], ["P", 0.3807, 0.6207, 0.0512], ["P", 0.6373, 0.3752, 0.0417], ["P", 0.8784, 0.1163, 0.0422], ["P", 0.6343, 0.8757, 0.0428], ["P", 0.8726, 0.6172, 0.048], ["In", 0.0169, 0.2392, 0.0018], ["In", 0.2462, 0.9499, 0.9852], ["In", 0.9742, 0.7655, 0.0066], ["In", 0.2914, 0.4749, 0.006], ["In", 0.4993, 0.2432, 0.0021], ["In", 0.7677, 0.9853, 0.9908], ["In", 0.4899, 0.7561, 0.007], ["In", 0.8086, 0.4643, 0.9989], ["O", 0.9601, 0.2797, 0.6548], ["La", 0.2451, 0.8203, 0.8345], ["O", 0.5216, 0.9442, 0.8323], ["O", 0.0966, 0.0162, 0.4936], ["Ta", 0.9829, 0.9559, 0.7881], ["O", 0.7743, 0.7678, 0.6946], ["La", 0.4553, 0.9741, 0.9061], ["La", 0.9243, 0.8836, 0.68], ["La", 0.5742, 0.444, 0.9286], ["O", 0.3083, 0.0717, 0.9431], ["O", 0.2665, 0.4509, 0.8298], ["O", 0.6897, 0.7124, 0.5712], ["O", 0.4045, 0.4002, 0.5798], ["O", 0.8696, 0.9823, 0.744], ["La", 0.3013, 0.37, 0.8991], ["O", 0.2109, 0.2165, 0.8719], ["La", 0.6135, 0.9688, 0.6499], ["O", 0.0204, 0.0863, 0.8805], ["O", 0.8367, 0.0976, 0.9385], ["La", 0.758, 0.4901, 0.5341], ["O", 0.807, 0.0268, 0.6588], ["O", 0.3766, 0.4355, 0.4877], ["O", 0.2681, 0.0013, 0.8663], ["O", 0.4131, 0.6957, 0.8003], ["La", 0.2784, 0.3944, 0.6414], ["O", 0.0632, 0.4066, 0.7697], ["Ta", 0.1697, 0.0839, 0.907], ["La", 0.943, 0.2617, 0.9027], ["La", 0.5868, 0.6364, 0.8308], ["O", 0.1541, 0.3953, 0.5056], ["O", 0.9096, 0.3487, 0.9693], ["Ta", 0.4235, 0.6855, 0.6633], ["La", 0.7261, 0.139, 0.5409], ["O", 0.8977, 0.4436, 0.8536], ["Ta", 0.8406, 0.3768, 0.6374], ["La", 0.0659, 0.8509, 0.5359], ["O", 0.4032, 0.3727, 0.9717], ["O", 0.4331, 0.6553, 0.5202], ["O", 0.7068, 0.467, 0.6064], ["O", 0.345, 0.2262, 0.5093], ["O", 0.7241, 0.3502, 0.6776], ["O", 0.5057, 0.6454, 0.9561], ["O", 0.0385, 0.8457, 0.7511], ["La", 0.4821, 0.8745, 0.7627], ["O", 0.8777, 0.5282, 0.6607], ["La", 0.8132, 0.7327, 0.7643], ["O", 0.6224, 0.2538, 0.9542], ["O", 0.5, 0.7847, 0.6293], ["O", 0.6734, 0.6174, 0.4836], ["Ta", 0.041, 0.3874, 0.5474], ["O", 0.3369, 0.9874, 0.6707], ["La", 0.4188, 0.1565, 0.7094], ["La", 0.256, 0.5801, 0.5339], ["O", 0.1236, 0.6957, 0.5706], ["O", 0.5451, 0.5938, 0.678], ["Ta", 0.3416, 0.5491, 0.7918], ["O", 0.6556, 0.8153, 0.7951], ["O", 0.7852, 0.2485, 0.6019], ["La", 0.749, 0.1405, 0.728], ["O", 0.7724, 0.5344, 0.9396], ["O", 0.5599, 0.1422, 0.6538], ["O", 0.1037, 0.4501, 0.9048], ["La", 0.1091, 0.5887, 0.7286], ["O", 0.947, 0.5965, 0.7751], ["O", 0.2084, 0.6947, 0.895], ["O", 0.1414, 0.0058, 0.5791], ["O", 0.7539, 0.2447, 0.8815], ["O", 0.5681, 0.9988, 0.7196], ["O", 0.064, 0.0882, 0.7829], ["Ta", 0.2506, 0.0348, 0.6235], ["O", 0.4796, 0.3389, 0.8827], ["O", 0.2625, 0.1893, 0.6286], ["O", 0.0592, 0.8838, 0.8344], ["O", 0.3623, 0.9802, 0.5858], ["O", 0.4303, 0.5618, 0.8873], ["La", 0.259, 0.1312, 0.804], ["O", 0.1285, 0.4536, 0.6789], ["O", 0.6687, 0.3167, 0.7648], ["O", 0.787, 0.3018, 0.5085], ["O", 0.4136, 0.7873, 0.8833], ["La", 0.2039, 0.8956, 0.712], ["O", 0.6597, 0.9366, 0.5728], ["O", 0.2557, 0.8343, 0.5108], ["Ta", 0.6834, 0.1388, 0.9184], ["O", 0.4875, 0.4774, 0.7983], ["O", 0.4465, 0.3439, 0.6806], ["O", 0.9259, 0.4483, 0.5869], ["La", 0.4829, 0.8216, 0.5505], ["O", 0.2373, 0.17, 0.7318], ["La", 0.5788, 0.3126, 0.6248], ["La", 0.9278, 0.9192, 0.8973], ["La", 0.0476, 0.6029, 0.6241], ["La", 0.9646, 0.1148, 0.6096], ["O", 0.7716, 0.6895, 0.8591], ["La", 0.7234, 0.6435, 0.6402], ["Ta", 0.1073, 0.5989, 0.9251], ["O", 0.0206, 0.2367, 0.5573], ["O", 0.6774, 0.4894, 0.8673], ["Ta", 0.3769, 0.675, 0.9215], ["O", 0.1394, 0.6451, 0.4792], ["O", 0.3654, 0.8229, 0.9652], ["O", 0.8798, 0.7826, 0.6087], ["O", 0.8769, 0.8602, 0.967], ["O", 0.0852, 0.7321, 0.6789], ["O", 0.5487, 0.2243, 0.5576], ["O", 0.1184, 0.9444, 0.9346], ["La", 0.5726, 0.2604, 0.8271], ["O", 0.6518, 0.1248, 0.4751], ["O", 0.4643, 0.9574, 0.5022], ["Ta", 0.8181, 0.5587, 0.8845], ["O", 0.3145, 0.6039, 0.636], ["O", 0.2958, 0.9362, 0.7756], ["O", 0.9509, 0.4816, 0.5088], ["O", 0.9738, 0.6364, 0.8943], ["O", 0.617, 0.0206, 0.9559], ["O", 0.8477, 0.911, 0.8206], ["O", 0.3678, 0.7658, 0.708], ["Ta", 0.4542, 0.3331, 0.5321], ["La", 0.5605, 0.4466, 0.7305], ["O", 0.6924, 0.0918, 0.8001], ["O", 0.7232, 0.9743, 0.8837], ["Ta", 0.7894, 0.8405, 0.5644], ["O", 0.1072, 0.0028, 0.6587], ["O", 0.577, 0.4237, 0.5154], ["O", 0.3259, 0.5185, 0.7371], ["O", 0.6978, 0.5715, 0.7691], ["O", 0.0608, 0.6344, 0.9768], ["O", 0.8447, 0.8024, 0.5111], ["O", 0.151, 0.4532, 0.5844], ["Ta", 0.6829, 0.9579, 0.8285], ["La", 0.2852, 0.0371, 0.5189], ["La", 0.0765, 0.5146, 0.8283], ["O", 0.5572, 0.1244, 0.8823], ["La", 0.8406, 0.4165, 0.7772], ["O", 0.8789, 0.9853, 0.5628], ["O", 0.8914, 0.2537, 0.7448], ["O", 0.102, 0.1958, 0.9474], ["La", 0.0707, 0.2663, 0.7201], ["O", 0.4352, 0.1888, 0.7822], ["O", 0.2678, 0.5608, 0.9494], ["O", 0.1965, 0.6427, 0.7938]]}, "structure_after_r2scan": {"lattice_angstrom": [[11.81, 0.0, 0.0], [0.0, 11.81, 0.0], [0.0, 0.0, 32.689]], "sites_fractional": [["In", 0.0114, 0.0198, 0.4375], ["In", 0.2431, 0.3148, 0.4601], ["In", 0.0203, 0.5186, 0.4554], ["In", 0.2402, 0.7596, 0.4539], ["In", 0.5126, 0.0203, 0.4478], ["In", 0.7212, 0.2605, 0.4496], ["In", 0.4912, 0.5489, 0.4712], ["In", 0.747, 0.7355, 0.4545], ["P", 0.1208, 0.3872, 0.404], ["P", 0.3647, 0.1411, 0.4108], ["P", 0.1287, 0.8765, 0.4012], ["P", 0.3774, 0.6394, 0.411], ["P", 0.6054, 0.3955, 0.4088], ["P", 0.8674, 0.1416, 0.4061], ["P", 0.6317, 0.8744, 0.4092], ["P", 0.8796, 0.6255, 0.4081], ["In", 0.0025, 0.2536, 0.3598], ["In", 0.2608, 0.0101, 0.3612], ["In", 0.9978, 0.7474, 0.3604], ["In", 0.2592, 0.5094, 0.3624], ["In", 0.5005, 0.2538, 0.3634], ["In", 0.7511, 0.0003, 0.3617], ["In", 0.5034, 0.7531, 0.3626], ["In", 0.7474, 0.4981, 0.3636], ["P", 0.125, 0.125, 0.3161], ["P", 0.375, 0.375, 0.3161], ["P", 0.125, 0.625, 0.3161], ["P", 0.375, 0.875, 0.3161], ["P", 0.625, 0.125, 0.3161], ["P", 0.875, 0.375, 0.3161], ["P", 0.625, 0.625, 0.3161], ["P", 0.875, 0.875, 0.3161], ["In", 0.0, 0.0, 0.271], ["In", 0.25, 0.25, 0.271], ["In", 0.0, 0.5, 0.271], ["In", 0.25, 0.75, 0.271], ["In", 0.5, 0.0, 0.271], ["In", 0.75, 0.25, 0.271], ["In", 0.5, 0.5, 0.271], ["In", 0.75, 0.75, 0.271], ["P", 0.125, 0.375, 0.2258], ["P", 0.375, 0.125, 0.2258], ["P", 0.125, 0.875, 0.2258], ["P", 0.375, 0.625, 0.2258], ["P", 0.625, 0.375, 0.2258], ["P", 0.875, 0.125, 0.2258], ["P", 0.625, 0.875, 0.2258], ["P", 0.875, 0.625, 0.2258], ["In", 0.0, 0.25, 0.1806], ["In", 0.25, 0.0, 0.1806], ["In", 0.0, 0.75, 0.1806], ["In", 0.25, 0.5, 0.1806], ["In", 0.5, 0.25, 0.1806], ["In", 0.75, 0.0, 0.1806], ["In", 0.5, 0.75, 0.1806], ["In", 0.75, 0.5, 0.1806], ["P", 0.125, 0.125, 0.1355], ["P", 0.375, 0.375, 0.1355], ["P", 0.125, 0.625, 0.1355], ["P", 0.375, 0.875, 0.1355], ["P", 0.625, 0.125, 0.1355], ["P", 0.875, 0.375, 0.1355], ["P", 0.625, 0.625, 0.1355], ["P", 0.875, 0.875, 0.1355], ["In", 0.9973, 0.0039, 0.0899], ["In", 0.2582, 0.2395, 0.0892], ["In", 0.0032, 0.4987, 0.0903], ["In", 0.2458, 0.7514, 0.0912], ["In", 0.4978, 0.0027, 0.0883], ["In", 0.7518, 0.2468, 0.0885], ["In", 0.5097, 0.4941, 0.0911], ["In", 0.7415, 0.7519, 0.091], ["P", 0.1296, 0.3689, 0.045], ["P", 0.3609, 0.1028, 0.0397], ["P", 0.1151, 0.8693, 0.0437], ["P", 0.375, 0.6209, 0.0506], ["P", 0.6281, 0.3733, 0.0413], ["P", 0.869, 0.1133, 0.0414], ["P", 0.6239, 0.8739, 0.042], ["P", 0.8614, 0.6156, 0.0484], ["In", 0.0056, 0.2397, 0.0017], ["In", 0.2221, 0.9396, 0.9823], ["In", 0.9571, 0.7651, 0.0057], ["In", 0.2803, 0.4762, 0.0062], ["In", 0.4846, 0.2423, 0.0028], ["In", 0.7509, 0.9826, 0.9891], ["In", 0.4795, 0.7549, 0.0039], ["In", 0.7941, 0.4655, 0.9982], ["O", 0.9326, 0.2727, 0.6535], ["La", 0.2156, 0.8101, 0.8339], ["O", 0.4943, 0.9378, 0.8316], ["O", 0.0825, 0.0076, 0.4921], ["Ta", 0.9528, 0.9468, 0.7851], ["O", 0.7398, 0.7613, 0.6922], ["La", 0.4288, 0.9646, 0.9046], ["La", 0.8938, 0.8743, 0.6786], ["La", 0.5517, 0.4384, 0.9281], ["O", 0.2837, 0.0642, 0.9423], ["O", 0.2381, 0.4412, 0.8307], ["O", 0.6645, 0.7076, 0.5684], ["O", 0.3794, 0.3956, 0.5787], ["O", 0.8393, 0.9752, 0.7415], ["La", 0.2763, 0.361, 0.9003], ["O", 0.1897, 0.2074, 0.8706], ["La", 0.5871, 0.9597, 0.6493], ["O", 0.9952, 0.0823, 0.8801], ["O", 0.8117, 0.0922, 0.9385], ["La", 0.7346, 0.4836, 0.5332], ["O", 0.7808, 0.0175, 0.6555], ["O", 0.3549, 0.4308, 0.4865], ["O", 0.2414, 0.9914, 0.8657], ["O", 0.3835, 0.6857, 0.7996], ["La", 0.2511, 0.3881, 0.6412], ["O", 0.0331, 0.3964, 0.7695], ["Ta", 0.1459, 0.0777, 0.9059], ["La", 0.9154, 0.256, 0.9042], ["La", 0.5571, 0.6276, 0.8312], ["O", 0.1267, 0.3989, 0.5027], ["O", 0.893, 0.3459, 0.9701], ["Ta", 0.3953, 0.6775, 0.6603], ["La", 0.702, 0.1314, 0.5408], ["O", 0.8702, 0.4334, 0.8537], ["Ta", 0.8124, 0.3702, 0.6364], ["La", 0.0439, 0.8436, 0.5349], ["O", 0.3864, 0.3697, 0.972], ["O", 0.4128, 0.6485, 0.519], ["O", 0.6782, 0.4596, 0.6052], ["O", 0.3188, 0.2227, 0.5085], ["O", 0.6974, 0.3432, 0.6764], ["O", 0.4865, 0.6405, 0.9543], ["O", 0.0061, 0.8334, 0.7492], ["La", 0.4526, 0.8647, 0.7623], ["O", 0.8492, 0.5226, 0.6581], ["La", 0.781, 0.7223, 0.7627], ["O", 0.6017, 0.2473, 0.9538], ["O", 0.4768, 0.7757, 0.6271], ["O", 0.6554, 0.6105, 0.4812], ["Ta", 0.014, 0.3824, 0.5464], ["O", 0.3086, 0.9822, 0.6705], ["La", 0.392, 0.1479, 0.7095], ["La", 0.2348, 0.5743, 0.5356], ["O", 0.0958, 0.6881, 0.5692], ["O", 0.5143, 0.5834, 0.6757], ["Ta", 0.3114, 0.5389, 0.7921], ["O", 0.6257, 0.8055, 0.7947], ["O", 0.7587, 0.2428, 0.6002], ["La", 0.7158, 0.1354, 0.7255], ["O", 0.7501, 0.5294, 0.9392], ["O", 0.544, 0.1373, 0.6569], ["O", 0.0791, 0.4411, 0.9053], ["La", 0.0777, 0.5801, 0.729], ["O", 0.9138, 0.5853, 0.7743], ["O", 0.1847, 0.6877, 0.8948], ["O", 0.1175, 0.9977, 0.578], ["O", 0.7282, 0.2342, 0.8802], ["O", 0.538, 0.9848, 0.7185], ["O", 0.0346, 0.079, 0.778], ["Ta", 0.2237, 0.0299, 0.6231], ["O", 0.4536, 0.332, 0.883], ["O", 0.2327, 0.1848, 0.6269], ["O", 0.031, 0.8803, 0.8325], ["O", 0.3395, 0.9769, 0.5861], ["O", 0.407, 0.5535, 0.8876], ["La", 0.2272, 0.12, 0.8026], ["O", 0.1, 0.4497, 0.6775], ["O", 0.6332, 0.3061, 0.7625], ["O", 0.7684, 0.295, 0.5086], ["O", 0.3886, 0.7777, 0.8814], ["La", 0.1752, 0.8847, 0.7104], ["O", 0.6362, 0.9311, 0.5708], ["O", 0.2415, 0.8269, 0.5133], ["Ta", 0.6566, 0.1306, 0.9175], ["O", 0.4582, 0.4681, 0.7987], ["O", 0.4166, 0.3347, 0.6794], ["O", 0.8983, 0.4404, 0.5848], ["La", 0.4622, 0.8146, 0.5494], ["O", 0.2093, 0.1664, 0.7304], ["La", 0.5513, 0.305, 0.6245], ["La", 0.9027, 0.9132, 0.8951], ["La", 0.0214, 0.5958, 0.6238], ["La", 0.9413, 0.109, 0.6086], ["O", 0.7444, 0.6835, 0.8588], ["La", 0.691, 0.6375, 0.6379], ["Ta", 0.0832, 0.5909, 0.9245], ["O", 0.9988, 0.2309, 0.5549], ["O", 0.6531, 0.4818, 0.8666], ["Ta", 0.3529, 0.6688, 0.9209], ["O", 0.1253, 0.6437, 0.4789], ["O", 0.3468, 0.8156, 0.9635], ["O", 0.8529, 0.776, 0.6081], ["O", 0.8577, 0.8548, 0.9655], ["O", 0.06, 0.7234, 0.6783], ["O", 0.5221, 0.2169, 0.5569], ["O", 0.0935, 0.9367, 0.9333], ["La", 0.5408, 0.2506, 0.826], ["O", 0.6388, 0.1177, 0.4732], ["O", 0.4447, 0.9512, 0.5], ["Ta", 0.7931, 0.5529, 0.8838], ["O", 0.2879, 0.5974, 0.6312], ["O", 0.2646, 0.9251, 0.7743], ["O", 0.925, 0.4785, 0.5073], ["O", 0.952, 0.6269, 0.8914], ["O", 0.5945, 0.011, 0.955], ["O", 0.8188, 0.902, 0.8179], ["O", 0.3396, 0.7559, 0.7055], ["Ta", 0.4302, 0.3277, 0.5313], ["La", 0.5266, 0.4418, 0.7305], ["O", 0.6631, 0.083, 0.7982], ["O", 0.6991, 0.9706, 0.8819], ["Ta", 0.767, 0.835, 0.5632], ["O", 0.0792, 0.9958, 0.6572], ["O", 0.5547, 0.4144, 0.5131], ["O", 0.2955, 0.5061, 0.7376], ["O", 0.665, 0.5624, 0.7684], ["O", 0.0303, 0.6285, 0.975], ["O", 0.8269, 0.7957, 0.5104], ["O", 0.1244, 0.446, 0.5832], ["Ta", 0.6557, 0.95, 0.8269], ["La", 0.2668, 0.0316, 0.5201], ["La", 0.0478, 0.5021, 0.8285], ["O", 0.5284, 0.1172, 0.8825], ["La", 0.8074, 0.4064, 0.7777], ["O", 0.8556, 0.9798, 0.5612], ["O", 0.8586, 0.2472, 0.7438], ["O", 0.0819, 0.1911, 0.9465], ["La", 0.0398, 0.2568, 0.7201], ["O", 0.4043, 0.1758, 0.7825], ["O", 0.2436, 0.5564, 0.9499], ["O", 0.1662, 0.6327, 0.7941]]}, "definitions": "The barrier for holes is the channel's valence edge less the insulator's, and that for electrons is the insulator's conduction edge less the channel's. By our own rule, the glass's valence edge passes over one filled level for every 20 anions, which in oxides usually puts it 0.2 to 0.7 eV under the highest, and with nitrogen can put it further. Its conduction edge passes over up to as many empty levels that are spread over fewer than ten atoms.", "run_times": ["r²SCAN and HSE06 on the channel's crystal in our DFT code (8 atoms): 28 s on 16 vCPUs (AMD EPYC).", "melt, quench and vibrations of the glass with PET-MAD, 6 runs (95 atoms): 2,157 to 3,503 s each on 4 vCPUs (AMD EPYC).", "r²SCAN relaxation of the glass in our DFT code, 6 runs (95 atoms): 153 to 1,189 s each on 16 vCPUs (AMD EPYC, Intel Xeon).", "levels of the glass in our DFT code, once with HSE06 and twice with dielectric-dependent PBE0, 6 runs (95 atoms): 379 to 467 s each on 16 vCPUs (AMD EPYC, Intel Xeon).", "melt and quench of the insulator on the channel with PET-MAD, 10 runs (229 atoms): 446 to 1,951 s each on 16 vCPUs (AMD EPYC, Intel Xeon).", "r²SCAN relaxation of the stack in our DFT code, 10 runs (229 atoms): 305 to 992 s each on 16 vCPUs (AMD EPYC, Intel Xeon)."]}